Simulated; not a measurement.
{"formula": "Cs2InAs", "space_group": "Amm2", "property": "orbital make-up of the electronic states", "method": {"name": "r²SCAN+rVV10, with Löwdin's projections of the states", "program": "our DFT code", "known_error": "In our tests on 61 crystals, our DFT code and VASP agreed within 0.05 eV on a centre and 1 point on a share nine times in ten, but another choice of orbitals often changes a share by 10 to 60% of itself, and typically moves a centre by 0.1 eV, or by 0.3 for an early metal's d and 0.7 for a metal's p."}, "notes": ["Our DFT code projects the states on free atoms' orbitals, made orthogonal by Löwdin's method, and our own script averages over energy, so counts and shares are approximate.", "A shell's centre is the mean energy of the middle 80% of its filled states, over all its element's atoms, and its marks are the means around their 10% and 90% points. Its count includes its share of the bonds, so a formally empty shell has one too.", "Energies are from the valence-band top, and states are counted down to −17 eV. A shell may have gaps between its marks, so its centre is a mean and needn't be a level. Weight in a distant band can pull a mark far out, and the centre too.", "The shares of the highest filled and the lowest empty state are means over any states that are degenerate with them. Those within 0.3 eV can differ, since a flatter band nearby can outweigh that state.", "The rest of the states lies in shells that aren't named, such as most elements' outer s, or in no orbital, as between the atoms. Most metals' empty p shells aren't projected on, so their neighbours' counts and shares take in part of that weight.", "The empty d shell of Cs isn't projected on, so the other atoms' shares take in part of that weight.", "These states are calculated without spin–orbit coupling, which would split Cs 5p and In 5p."], "caution": "The crystal's structure or ground state is in some doubt; see the notes after the results.", "structure": {"cell": {"a": 4.306, "b": 5.7, "c": 13.902}, "sites": [["Cs", "2a", 0, 0, 0], ["Cs", "2b", 0.5, 0, 0.3058], ["In", "2a", 0, 0, 0.6968], ["As", "2b", 0.5, 0, 0.5796]], "relaxed_in": "r²SCAN+rVV10", "starting_structure": "a calculated one from the Alexandria database"}, "values": {"filled_shells": {"Cs 5p": {"electrons_per_atom": 5.9, "centre_eV": -9.96, "lower_mark_eV": -10.5, "upper_mark_eV": -9.4}, "In 5s": {"electrons_per_atom": 1.5, "centre_eV": -4.51, "lower_mark_eV": -8.0, "upper_mark_eV": -1.5}, "In 5p": {"electrons_per_atom": 1.9, "centre_eV": null, "lower_mark_eV": null, "upper_mark_eV": -0.3}, "As 4s": {"electrons_per_atom": 1.7, "centre_eV": -9.83, "lower_mark_eV": -10.8, "upper_mark_eV": -6.9}, "As 4p": {"electrons_per_atom": 4.1, "centre_eV": -1.51, "lower_mark_eV": -4.3, "upper_mark_eV": -0.4}}, "shares_within_0.3_eV_of_the_valence_band_top_percent": {"As 4p": 47, "In 5p": 26, "In 5s": 7, "the rest": 19}, "shares_within_0.3_eV_of_the_conduction_band_bottom_percent": {"In 5p": 66, "As 4p": 10, "In 5s": 1, "the rest": 23}, "shares_of_the_highest_filled_state_percent": {"As 4p": 49, "In 5p": 22, "In 5s": 12, "the rest": 17}, "shares_of_the_lowest_empty_state_percent": {"In 5p": 75, "As 4p": 1, "In 5s": 1, "the rest": 24}}, "ground_state": {"method": "r²SCAN+rVV10", "program": "our DFT code", "energy_above_hull_meV_per_atom": 85, "magnetic_order": "none"}, "notes_on_the_results": {"notes": ["Part of In 5p lies far down, among the s bands, which pull its lower mark down to −10.1 eV, and can pull its centre too, which comes out at −2.24 eV, so neither is given as a value.", "The highest energy at which Cs 5p holds most of the states is −9.11 eV, and the next band begins 3.85 eV above that.", "The remaining notes are on the crystal's structure and ground state.", "In r²SCAN+rVV10, a gap as narrow as this crystal's is often half the real one, or less."]}, "run_times": {"this_property": ["Our DFT code, r²SCAN+rVV10 single point with density of states (4 atoms, 252 k-points, 1,573-point k-mesh for the density of states): 50 s on 16 vCPUs (Intel Xeon)."]}}